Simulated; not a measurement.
{"formula": "Y3Al2Sn2", "space_group": "Immm", "property": "electric field gradients and quadrupole couplings", "method": {"name": "r²SCAN", "program": "dft", "known_error": "In our tests on 74 crystals, 83 quadrupole couplings of various elements lay typically 10% from the measured ones, and within 25% four times in five, though small ones can be far off."}, "notes": ["The gradients are for atoms at rest. Vzz is the tensor's principal value of largest size. A coupling is the size of eQVzz/h, for the isotope's tabulated quadrupole moment Q (Stone, IAEA, INDC(NDS)-0833, 2021). A site's number counts its element's sites in the structure's order.", "Spin–orbit coupling is left out, which can move the gradients at and beside Sn. In our tests it moved some heavy elements' by next to nothing, and Bi's in Bi₂Se₃ by over half."], "caution": "Some of these results are doubtful; see the notes after them.", "values": {"sites": {"Y1": {"Vzz_1e21_V_per_m2": -3.02, "asymmetry": 0.52}, "Y2": {"Vzz_1e21_V_per_m2": 0.52, "asymmetry": 0.27}, "Al": {"Vzz_1e21_V_per_m2": 1.25, "asymmetry": 0.34, "Vzz_axis": "along a", "isotope": "27Al", "quadrupole_coupling_size_MHz": 4.44, "highest_NQR_line_MHz": 1.3}, "Sn": {"Vzz_1e21_V_per_m2": 6.71, "asymmetry": 0.97}}}, "structure": {"cell": {"a": 4.25, "b": 4.374, "c": 19.123}, "sites": [["Y", "2a", 0, 0, 0], ["Y", "4j", 0.5, 0, 0.1848], ["Al", "4i", 0, 0, 0.4355], ["Sn", "4j", 0.5, 0, 0.3501]], "relaxed_in": "r²SCAN", "starting_structure": "a calculated one from the Alexandria database"}, "ground_state": {"method": "r²SCAN", "program": "dft", "energy_above_hull_meV_per_atom": 58, "magnetic_order": "none"}, "notes_on_the_results": {"notes": ["By Löwdin's projections, Al's p orbital along the axis of Vzz holds 0.72 electrons, and the two across it 0.86 each on average. These counts move charge from anions to cations, so they compare only between sites with like neighbours, and to about 0.03 electron. In our tests an imbalance of under 0.2 electron followed the gradient poorly.", "At Y1, Y2 and Sn, a coarser mesh of k-points may change the gradient by up to a quarter, or by 0.04 × 10²¹ V/m² where it is small.", "Where the asymmetry is near 1, Vzz's sign and axis say little."]}, "run_times": {"this_property": ["r²SCAN single point with electric field gradients, 2 runs (7 atoms): 7 s (1,125 k-points) and 13 s (2,352 k-points) on 16 vCPUs (AMD EPYC).", "r²SCAN single point (7 atoms, 512 k-points): 20 s on 4 vCPUs (AMD EPYC).", "Together these used 6.7 vCPU-minutes."]}}